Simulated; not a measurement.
{"formula": "Ag2(NH3)4SO4", "space_group": "P-42_1c", "property": "orbital make-up of the electronic states", "method": {"name": "r²SCAN+rVV10, with Löwdin's projections of the states", "program": "our DFT code", "known_error": "In our tests on 61 crystals, our DFT code and VASP agreed within 0.05 eV on a centre and 1 point on a share nine times in ten, but another choice of orbitals often changes a share by 10 to 60% of itself, and typically moves a centre by 0.1 eV, or by 0.3 for an early metal's d and 0.7 for a metal's p."}, "notes": ["Our DFT code projects the states on free atoms' orbitals, made orthogonal by Löwdin's method, and our own script averages over energy, so counts and shares are approximate.", "A shell's centre is the mean energy of the middle 80% of its filled states, over all its element's atoms, and its marks are the means around their 10% and 90% points. Its count includes its share of the bonds, so a formally empty shell has one too.", "What a shell has below the lowest energy that is counted, as in the 2s bands of N, O and F, is left out, so its count can be short.", "Energies are from the valence-band top, and states are counted down to −12 eV. A shell may have gaps between its marks, so its centre is a mean and needn't be a level. Weight in a distant band can pull a mark far out, and the centre too.", "The shares of the highest filled and the lowest empty state are means over any states that are degenerate with them. Those within 0.3 eV can differ, since a flatter band nearby can outweigh that state.", "The remaining notes are on the crystal's structure and ground state.", "r²SCAN+rVV10 puts Cu's and Ag's filled d levels too high, so such a compound's gap is typically 0.6 to 1.1 eV too narrow, and can close."], "caution": "Some of these results are doubtful; see the notes after them.", "values": {"filled_shells": {"Ag 4d": {"electrons_per_atom": 9.8, "centre_eV": -2.7, "lower_mark_eV": -4.4, "upper_mark_eV": -1.7}, "O 2p": {"electrons_per_atom": 4.9, "centre_eV": -3.86, "lower_mark_eV": -7.9, "upper_mark_eV": -1.5}, "N 2p": {"electrons_per_atom": 4.4, "centre_eV": -6.02, "lower_mark_eV": -8.0, "upper_mark_eV": -2.7}, "H 1s": {"electrons_per_atom": 0.4, "centre_eV": -7.51, "lower_mark_eV": -8.4, "upper_mark_eV": -5.7}, "S 3p": {"electrons_per_atom": 1.2, "centre_eV": -7.08, "lower_mark_eV": -8.2, "upper_mark_eV": -5.2}}, "shares_within_0.3_eV_of_the_valence_band_top_percent": {"Ag 4d": 54, "N 2p": 27, "O 2p": 3, "the rest": 16}, "shares_within_0.3_eV_of_the_conduction_band_bottom_percent": {"H 1s": 16, "Ag 4d": 11, "N 2p": 9, "O 2p": 1, "the rest": 63}, "shares_of_the_highest_filled_state_percent": {"Ag 4d": 54, "N 2p": 29, "O 2p": 1, "the rest": 15}, "shares_of_the_lowest_empty_state_percent": {"H 1s": 17, "Ag 4d": 12, "N 2p": 8, "the rest": 63}}, "structure": {"cell": {"a": 8.359, "c": 6.253}, "sites": [["Ag", "4d", 0, 0.5, 0.0097], ["O", "8e", 0.0595, 0.1327, 0.1361], ["N", "8e", 0.1129, 0.7256, 0.4924], ["H", "8e", 0.0659, 0.7869, 0.3653], ["H", "8e", 0.1021, 0.7952, 0.626], ["H", "8e", 0.2322, 0.7072, 0.4645], ["S", "2a", 0, 0, 0]], "relaxed_in": "r²SCAN+rVV10", "starting_structure": "a measured one from the Crystallography Open Database"}, "ground_state": {"method": "r²SCAN+rVV10", "program": "our DFT code", "energy_above_hull_meV_per_atom": 43, "magnetic_order": "none"}, "notes_on_the_results": {"notes": ["The rest of the states lies in shells that aren't named, such as most elements' outer s, or in no orbital, as between the atoms. At the conduction-band bottom it is so large that the named shells are a poor description. Most metals' empty p shells aren't projected on, so their neighbours' counts and shares take in part of that weight."]}, "run_times": {"this_property": ["Our DFT code, r²SCAN+rVV10 single point with density of states (46 atoms, 36 k-points, 441-point k-mesh for the density of states): 58 s on 16 vCPUs (AMD EPYC)."]}}